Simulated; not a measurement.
{"formula": "BaCa2P2", "space_group": "P-3m1", "property": "large polarons", "method": {"name": "r²SCAN+rVV10, by Fröhlich's model and Feynman's solution of it, from the band masses, the Born charges and the vibrations at Γ, with the response to a field in r²SCAN", "program": "dft", "known_error": "In our tests on six simple semiconductors and halides, the electrons' coupling lay within 20% of the value that follows from measurements in five (listed by Devreese, arXiv:cond-mat/0004497) and was half of it in CuCl (whose measured phonon we took from memory), and holes, edges of d or f bands and compounds of Pb, Bi or Po weren't tested."}, "notes": ["Masses are in electron masses, at the polar phonons' energy from each band edge, and α is the Fröhlich coupling. The model leaves out short-range forces, which can trap a carrier whatever its α.", "The remaining notes are on the crystal's structure and ground state.", "The gap in r²SCAN+rVV10 is typically 20 to 30% too narrow, by our tests."], "structure": {"cell": {"a": 4.752, "c": 7.807}, "sites": [["Ba", "1a", 0, 0, 0], ["Ca", "2d", "1/3", "2/3", 0.3622], ["P", "2d", "1/3", "2/3", 0.7418]], "relaxed_in": "r²SCAN+rVV10", "starting_structure": "a calculated one, made by putting other elements into a structure from the Materials Project or the Crystallography Open Database and relaxing it with the learned potential PET-OMat"}, "values": {"electron_frohlich_coupling": 1.55, "electron_polaron_binding_meV": 49, "electron_polaron_mass_m_e": 0.82, "hole_frohlich_coupling": null, "hole_polaron_binding_meV": null, "hole_polaron_mass_m_e": null, "mean_longitudinal_polar_phonon_meV": 31}, "ground_state": {"method": "r²SCAN+rVV10", "program": "dft", "energy_above_hull_meV_per_atom": 0, "magnetic_order": "none"}, "notes_on_the_results": {"notes": ["ε∞ is 6.10 and ε₀ is 13.8, and 1/ε∞ − 1/ε₀, as a mean over directions, is 0.0916. The longitudinal polar modes that screen most lie between 12 and 40 meV. One mean stands for them only roughly.", "Electrons, at M: the conductivity mass is 0.60, and α uses ⟨√m⟩² = 0.63. Summed over the polar modes, α is 1.55, and with a mean phonon of 31 meV the length √(ħ/2mω) is 13.9 Å. The polaron is bound by 49.5 meV, and its mass is 0.82.", "Holes, at Γ: the conductivity mass is 1.1, and α uses ⟨√m⟩² = 1.7. Summed over the polar modes, α is 2.59, and with a mean phonon of 31 meV the length √(ħ/2mω) is 8.5 Å. The polaron is bound by 82.4 meV, and its mass is 3.5. With the band's anisotropy, the coupling is taken to add to the polaron's mass as α = 4.52 would in a round band. By direction and band, the masses run from about 0.33 to 4.6 or more, so one mass stands for them only roughly. None of these numbers for the holes counts as a value, since in r²SCAN+rVV10 another valley at M, or a flat stretch of the band, lies within 0.05 eV of their edge, and the model leaves that out."]}, "run_times": {"this_property": ["r²SCAN+rVV10 finite-difference Γ-point phonons with their ground state (5 atoms, 144 k-points): 13 s on 16 vCPUs (AMD EPYC).", "r²SCAN DFPT permittivity and Born charges with their ground state (5 atoms, 144 k-points, further k-points of its own for the field's response): 25 s on 4 vCPUs (AMD EPYC).", "r²SCAN+rVV10 single point with band energies, 5 runs (5 atoms, 75 k-points): from 6 s (bands at 14 k-points) to 8 s (bands at 52 k-points) on 4 vCPUs (AMD EPYC), summing to 37 s.", "Together these used 7.6 vCPU-minutes."]}}